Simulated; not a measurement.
{"material": "amorphous Hf₇₇Ba₂₃ oxide", "family": "amorphous high-κ oxides", "design": {"base": "Hf", "second": "Ba", "second_percent": 23, "third": null, "third_percent": 0, "fourth": null, "fourth_percent": 0, "nitrogen": 0}, "nominal_atomic_percent": {"Ba": 8.3, "Hf": 27.8, "O": 63.9}, "method": "One cell of this glass, which learned potentials quenched from the melt and DFT then relaxed. One cell's values scatter about the glass's. Springs kept the hot anions from pairing. So fast a quench leaves more disorder than a real glass has, and the composition may really crystallise or unmix. VASP then calculated the cells in r²SCAN+rVV10 at one k-point, without spin. A cell counts as relaxed if no force is over 0.15 eV/Å. A learned potential proposes how the ions follow a strain or a field, and directions in which it slides are pinned. That can leave one cell's modulus a fifth too high. The moduli are Voigt's averages, an upper bound. Neighbours are counted within 1.32 times the cation's usual distance to its three nearest anions, and their means are over the cations. The mean bond length averages each kind of bond's median. The formation energy is from the elements' crystals and molecules, whose runs had their own cutoff and k-meshes, with no correction. The electrons' responses are plain r²SCAN's. The spectrum is of independent electrons on a finer mesh, with the empty bands raised by HSE06's shift. Tauc's line is fitted where α is 30,000 to 200,000 per cm, and no gap is given where it ends well below the cells' lowest transitions. The index is at 633 nm, from ε∞ in a finite field, with that spectrum's dispersion.", "check_against_measurements": {"summary": "Against measurements on dense films and bulk glasses of oxides and oxynitrides, this method's mean error, and its root-mean-square error in a change, were: density 1% low and 5% (45 cases); Young's modulus 18% low and 21% (29 cases); index 1% high and 3% (34 cases); dielectric constant κ 3% low and 37% (76 cases); Tauc gap 13% low and 23% (31 cases, and 1 with no value). Over amorphous materials of all sorts, they were 1% high and 2% for 50 bond lengths, and 1% high and 13% for 53 coordination numbers. No formation energy or thermal conductivity was compared.", "properties": {"density": {"bar": "met", "least_change_taken_as_resolved": "12%"}, "Young's modulus": {"bar": "missed, with an error in a change of 21% (23% among films), against a bar of 11% and 64% for predicting no change", "least_change_taken_as_resolved": "26%"}, "refractive index": {"bar": "missed, with an error in a change of 4.1% among films, against a bar of 3.5% and 19% for predicting no change", "least_change_taken_as_resolved": "7%"}, "dielectric constant κ": {"bar": "missed, with an error in a change of 37% (45% among films), against a bar of 15% and 90% for predicting no change", "least_change_taken_as_resolved": "57%"}, "Tauc gap": {"bar": "missed, with an error in a change of 23%, against a bar of 9% and 39% for predicting no change", "least_change_taken_as_resolved": "26%"}, "mean bond length": {"bar": "missed, with an error in a change of 2.7% among films, against a bar of 2% and 22% for predicting no change", "least_change_taken_as_resolved": "4%"}, "mean coordination number": {"bar": "missed, with an error in a change of 13% (15% among films), against a bar of 10% and 69% for predicting no change", "least_change_taken_as_resolved": "17%"}}}, "atoms_in_the_cell": {"Ba": 9, "Hf": 28, "O": 65}, "density_g_per_cm3": 7.941, "youngs_modulus_gpa": 95.182, "mean_coordination": 6.459, "mean_bond_length_angstrom": 2.302, "formation_energy_ev_per_atom": -3.642, "bulk_modulus_gpa": 61.073, "shear_modulus_gpa": 38.372, "failures": [], "structure_from_the_learned_potential": {"cubic_cell_side_angstrom": 11.573, "positions_angstrom": {"Ba": [[3.403, 7.854, 6.081], [8.15, 7.092, 9.178], [6.114, 2.459, 6.119], [2.922, 10.689, 2.579], [8.756, 0.169, 4.584], [2.825, 7.181, 2.213], [2.158, 5.34, 9.663], [7.455, 8.857, 1.555], [0.334, 1.266, 10.414]], "Hf": [[4.457, 8.053, 10.6], [1.023, 5.023, 5.19], [8.566, 3.266, 9.308], [10.816, 2.739, 6.718], [0.518, 4.488, 1.39], [4.776, 11.219, 10.95], [0.746, 10.977, 5.769], [11.23, 7.888, 0.463], [3.834, 4.273, 3.621], [10.094, 9.831, 9.723], [8.426, 0.596, 0.534], [5.665, 5.195, 11.503], [6.535, 10.201, 8.108], [3.102, 2.533, 0.918], [7.554, 7.854, 5.533], [0.453, 1.562, 3.135], [4.947, 2.521, 9.412], [11.19, 8.006, 6.535], [2.515, 2.126, 5.75], [3.666, 0.114, 7.772], [8.726, 4.918, 6.098], [1.466, 9.42, 9.04], [6.792, 5.395, 3.478], [11.256, 9.293, 3.419], [5.739, 1.885, 2.376], [8.684, 3.883, 0.942], [9.915, 6.297, 3.178], [5.481, 10.713, 5.131]], "O": [[10.907, 2.876, 1.961], [9.526, 8.3, 11.023], [5.565, 9.531, 9.806], [2.694, 5.815, 4.451], [4.108, 9.451, 0.39], [2.919, 7.864, 9.274], [1.362, 9.335, 6.998], [0.775, 6.235, 0.277], [1.8, 0.609, 7.107], [10.048, 5.373, 1.273], [10.921, 8.22, 8.489], [5.046, 3.389, 0.794], [10.599, 9.834, 5.584], [4.145, 0.703, 5.786], [8.523, 11.035, 2.063], [6.842, 11.469, 6.594], [10.369, 2.525, 8.614], [3.83, 3.592, 5.479], [4.854, 4.47, 9.781], [11.072, 1.155, 5.59], [8.385, 9.904, 8.745], [6.875, 2.486, 8.806], [6.241, 7.089, 10.921], [6.108, 0.601, 3.833], [4.591, 10.066, 7.041], [9.993, 8.086, 2.121], [1.021, 6.566, 6.545], [7.221, 9.594, 4.677], [3.927, 6.296, 0.025], [4.419, 9.359, 4.201], [8.782, 2.905, 6.227], [11.571, 10.85, 8.813], [9.874, 11.324, 11.037], [1.389, 9.522, 4.421], [5.314, 0.363, 9.02], [0.849, 8.839, 1.848], [4.572, 0.638, 1.205], [7.16, 5.153, 1.509], [3.668, 1.603, 10.676], [9.201, 7.097, 6.39], [1.5, 3.457, 11.428], [11.128, 11.323, 3.228], [1.366, 3.124, 4.232], [7.756, 4.512, 10.762], [1.619, 1.253, 1.574], [0.212, 5.396, 3.257], [1.819, 0.627, 4.458], [0.477, 9.162, 10.764], [4.938, 5.927, 3.057], [8.661, 4.86, 8.11], [6.887, 5.815, 5.587], [7.697, 2.252, 1.715], [10.9, 7.507, 4.458], [3.838, 2.268, 7.849], [8.784, 4.759, 3.911], [3.787, 2.336, 2.906], [7.907, 7.172, 3.543], [6.729, 11.517, 11.39], [2.892, 10.762, 9.483], [1.205, 3.461, 6.753], [10.679, 4.654, 5.877], [2.507, 4.373, 1.984], [6.609, 8.338, 7.213], [5.944, 3.547, 3.681], [9.24, 2.468, 11.139]]}}, "structure_relaxed_by_dft": {"cubic_cell_side_angstrom": 11.5, "positions_angstrom": {"Ba": [[3.44, 7.793, 6.134], [8.066, 7.016, 9.099], [6.062, 2.505, 6.204], [2.831, 10.612, 2.588], [8.665, 0.252, 4.571], [2.814, 7.167, 2.182], [2.18, 5.204, 9.429], [7.378, 8.769, 1.476], [0.37, 1.182, 10.343]], "Hf": [[4.404, 7.936, 10.535], [1.025, 5.063, 5.127], [8.571, 3.234, 9.322], [10.747, 2.78, 6.677], [0.556, 4.52, 1.31], [4.662, 11.078, 10.924], [0.734, 10.94, 5.75], [11.123, 7.83, 0.45], [3.789, 4.246, 3.595], [10.008, 9.75, 9.618], [8.387, 0.556, 0.57], [5.706, 5.152, 11.405], [6.439, 10.144, 8.089], [3.042, 2.462, 0.874], [7.446, 7.813, 5.487], [0.415, 1.626, 3.178], [5.008, 2.515, 9.599], [11.125, 7.982, 6.481], [2.512, 2.159, 5.747], [3.632, 0.222, 7.826], [8.659, 4.901, 6.043], [1.441, 9.304, 8.973], [6.734, 5.323, 3.441], [11.113, 9.283, 3.385], [5.711, 1.816, 2.313], [8.741, 3.81, 1.034], [9.858, 6.267, 3.147], [5.416, 10.671, 5.142]], "O": [[10.782, 2.954, 1.983], [9.421, 8.243, 10.944], [5.536, 9.428, 9.802], [2.718, 5.838, 4.422], [4.009, 9.3, 0.419], [2.897, 7.76, 9.161], [1.34, 9.276, 6.93], [0.807, 6.221, 0.191], [1.773, 0.676, 7.111], [10.016, 5.431, 1.229], [10.867, 8.116, 8.448], [5.081, 3.164, 0.426], [10.499, 9.825, 5.549], [4.126, 0.773, 5.821], [8.569, 10.894, 2.073], [6.787, 11.422, 6.577], [10.368, 2.525, 8.584], [3.844, 3.609, 5.481], [5.006, 4.512, 9.597], [11.044, 1.254, 5.476], [8.305, 9.775, 8.632], [6.897, 2.395, 8.878], [6.237, 7.055, 10.919], [6.019, 0.556, 3.771], [4.522, 10.076, 7.049], [9.891, 8.057, 2.117], [1.031, 6.541, 6.534], [7.168, 9.569, 4.667], [3.919, 6.173, 11.48], [4.375, 9.282, 4.222], [8.739, 2.878, 6.138], [11.477, 10.751, 8.667], [9.778, 11.234, 10.917], [1.331, 9.494, 4.392], [5.313, 0.337, 9.065], [0.797, 8.804, 1.83], [4.426, 0.597, 1.207], [7.121, 5.013, 1.495], [3.499, 1.476, 10.576], [9.103, 7.073, 6.342], [1.467, 3.428, 11.302], [11.067, 11.315, 3.21], [1.481, 3.188, 4.178], [7.842, 4.514, 10.728], [1.551, 1.277, 1.593], [0.264, 5.425, 3.184], [1.828, 0.665, 4.445], [0.439, 9.134, 10.695], [4.905, 5.861, 2.928], [8.639, 4.784, 8.037], [6.809, 5.739, 5.542], [7.697, 2.184, 1.777], [10.845, 7.467, 4.44], [3.902, 2.314, 7.963], [8.731, 4.69, 3.809], [3.795, 2.355, 2.808], [7.828, 7.113, 3.511], [6.625, 11.43, 11.486], [2.866, 10.638, 9.45], [1.201, 3.521, 6.709], [10.606, 4.667, 5.771], [2.526, 4.36, 1.902], [6.453, 8.275, 7.146], [5.89, 3.479, 3.629], [9.24, 2.406, 11.139]]}}, "run_times": ["melt and quench on the learned potential PET-MAD-S 1.6 (with VASP's single points, to correct its pressure), 6 runs (100 to 102 atoms): 3,721 to 7,865 s each on 4 vCPUs (AMD EPYC, Intel Xeon).", "r²SCAN+rVV10 relaxation in VASP, 6 runs (100 to 102 atoms): 605 to 1,178 s each on 16 vCPUs (AMD EPYC, Intel Xeon).", "r²SCAN response to a field in VASP, 4 runs (100 to 102 atoms): 967 to 2,583 s each on 16 vCPUs (AMD EPYC, Intel Xeon).", "r²SCAN+rVV10 force constants in VASP, 4 runs (100 to 102 atoms): 618 to 1,374 s each on 16 vCPUs (AMD EPYC).", "r²SCAN+rVV10 elastic constants in VASP, 6 runs (100 to 102 atoms): 931 to 1,847 s each on 16 vCPUs (AMD EPYC, Intel Xeon).", "HSE06 levels in VASP, 4 runs (100 to 102 atoms): 389 to 590 s each on 16 vCPUs (AMD EPYC).", "r²SCAN optical spectrum in VASP, 4 runs (100 to 102 atoms): 590 to 1,168 s each on 16 vCPUs (AMD EPYC, Intel Xeon)."]}